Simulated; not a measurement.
{"fragment": "cyclo[C(CC)CCH(O)CHCHCH]", "formula": "C8H4O", "face": "Mo(111)", "about": "Part of a network of reactions for the thermal atomic layer deposition of Mo on itself. The slab was cut from the crystal at rev-vdW-DF2's lattice (a = 3.149 Å), and is 9.7 Å thick, with its lowest 50% of atoms held. In rev-vdW-DF2 its surface energy is 8% above that of the lowest face that was tried, (110). In rev-vdW-DF2's tests of this slab with Cl, CO and an adatom, a finer k-mesh than the energies' moved an energy of adsorption by up to 0.03 eV (1.5%), a wider cell (where the site was the same) by 0.010 eV (0.6%), and more held layers by 0.06 eV (3.7%), where the percentages are of those energies' mean size.", "method": "Plane-wave PAW DFT. rev-vdW-DF2 made the structures and vibrations, from starts that learned potentials proposed, and r²SCAN+rVV10, optB88-vdW and RPBE are single points on those structures. optB88-vdW is close kin to rev-vdW-DF2, so their agreement shows little, and RPBE has no dispersion, so it binds large fragments too weakly. A star marks what is adsorbed. Each fragment is alone in its cell on a clean face, where a film that grows is crowded and rough. Energies are electronic, with no zero-point energy unless they say so. The slab is Mo84, with its lowest 42 atoms held, in a cell of 1.20 nm² by 27.5 Å, with a dipole correction. Its k-mesh is 2×2 shifted for structures and 3×3 shifted for energies, which are extrapolated from a Gaussian smearing of 0.2 eV. Each energy had a search for lower electronic states. rev-vdW-DF2's also tested for a magnet, and the other methods have spin only where it found one. Free molecules and solids were relaxed in rev-vdW-DF2 too, in cells and meshes of their own, and each method has one cutoff for them and the slab. Atoms count as bonded within 1.22 times the sum of their covalent radii plus 0.1 Å, and hollows of different stacking aren't told apart. Wavenumbers are with the slab held still, so by the reduced mass the stretch of a bond to one of its atoms is too low, by up to about half where that atom is much the lighter.", "search": "The learned potential PET-MAD relaxed 112 starts, which were made by docking it at random sites. It then tried 96 changes to the lowest. Another learned potential relaxed 144 more starts. DFT relaxed 3 of the proposed structures.", "known_errors": ["Against 9 binding energies of H, O and small molecules on Ru, Rh and Ir, derived from measurements, the mean absolute error was 0.33 eV (29% of the mean size) in rev-vdW-DF2, 0.49 (43%) in r²SCAN+rVV10, 0.33 (29%) in optB88-vdW and 0.29 (25%) in RPBE. In rev-vdW-DF2, all of them were too strong. RPBE's error is mostly that of NH₃ and two alkanes, which it binds too weakly or not at all. In rev-vdW-DF2, 7 differences between them of over 0.2 eV (0.61 on average) were 25% off, and 100% had the right sign. So rev-vdW-DF2 missed our pass mark (0.2 eV and 25%, with differences under 50% off and 85% right in sign). Trends between faces are barely tested. No measured case had a halogen, a precursor or a large ligand, or was on Mo or a compound.", "A random 75 early fragments were searched again, about three times as hard and from another seed. In rev-vdW-DF2 that found a state over 0.1 eV lower (3% of a mean formation energy) in 6 of them, by at most 0.8 eV. The larger ones among them had had about 50 to 65 starts on PET-MAD, where later ones have 112."], "first_starts_that_became_something_else_on_PET-MAD": {"cyclo[C(CC)CC(O)CHCHCH]* + H*": 16, "cyclo[C(CC)CCHCHCHCH]* + O*": 4, "cyclo[C(CC)CCH(O)CHCHC]* + H*": 4, "CHCHCHC(CC)CCHO*": 3, "others": 22}, "formation_energy_eV": {"reaction": "8 CH4(g) + H2O(g) → cyclo[C(CC)CCH(O)CHCHCH]* + 15 H2(g)", "rev-vdW-DF2": 6.71, "r²SCAN+rVV10": 7.76, "optB88-vdW": 6.83, "RPBE": 9.72, "range": "3.01 eV, 39% of their mean size (1.05 eV without RPBE)", "signs": "agree"}, "in_rev-vdW-DF2": {"bonded": "C to 4 Mo (×2); C to 1 Mo (×4); C to 2 Mo; O to 1 Mo", "bonds_to_the_slab_Å": {"C1–Mo(s)": [2.05, 2.18, 2.21, 2.21], "C2–Mo(s)": [2.2, 2.44, 2.46, 2.69], "C3–Mo(s)": [2.19], "C4–Mo(s)": [2.22, 2.32], "O7–Mo(s)": [1.91], "C8–Mo(s)": [2.51], "C10–Mo(s)": [2.42], "C12–Mo(s)": [2.34]}, "own_bonds_Å": {"C1–C2": 1.42, "C2–C3": 1.47, "C3–C4": 1.46, "C4–C5": 1.53, "C5–O7": 1.41, "C5–C8": 1.52, "C8–C10": 1.4, "C3–C12": 1.44, "C10–C12": 1.42}, "bader_charge_e": -2.76, "bader_charges_e": {"C1": -0.92, "C2": -0.49, "C3": -0.11, "C4": -0.49, "C5": 0.55, "O7": -1.07, "C8": -0.13, "C10": -0.1, "C12": -0.13}, "work_function_eV": {"clean": 4.27, "with_it": 4.21}, "d_band_centre_of_the_bonded_atoms_when_clean_eV": -0.16, "largest_move_of_a_slab_atom_Å": 0.24, "wavenumbers_cm-1": "121 168 192 233 278 311 378 381 440 443 464 485 527 539 590 628 662 726 785 811 881 924 955 995 1013 1049 1096 1119 1200 1240 1270 1275 1314 1400 1445 2840 3039 3076 3099", "poses_and_their_eV_above_it_on_the_structures_mesh": [["C to 4 Mo (×2); C to 1 Mo (×4); C to 2 Mo; O to 1 Mo", 0.0], ["C to 4 Mo; C to 3 Mo (×2); C to 1 Mo (×4); O to 2 Mo", 0.4], ["C to 4 Mo; C to 3 Mo (×2); C to 2 Mo; O to 2 Mo; C to 1 Mo (×3)", 0.52]], "structure_Å": "C1 0.00 0.00 0.41; C2 1.29 0.42 0.83; C3 2.03 -0.50 1.70; C4 1.89 -1.91 1.38; C5 2.68 -2.85 2.31; H6 2.31 -2.83 3.35; O7 2.65 -4.19 1.88; C8 4.08 -2.27 2.19; H9 4.91 -2.98 2.20; C10 4.29 -0.92 2.51; H11 5.28 -0.55 2.77; C12 3.22 0.00 2.35; H13 3.32 1.05 2.58; Mo(s) 1.08 -0.24 -1.51; Mo(s) -1.69 0.29 -0.72; Mo(s) -0.52 -2.09 0.10; Mo(s) 0.20 2.17 0.05; Mo(s) 2.75 1.75 -0.64; Mo(s) 3.58 -0.84 0.19; Mo(s) 1.89 -2.71 -0.69; Mo(s) 2.68 -5.04 0.16"}, "run_times": ["a search for a fragment's poses with the learned potential PET-MAD (97 atoms): 779 s on 16 vCPUs (AMD EPYC).", "relaxations with a learned potential, and not DFT (97 atoms): 26 s on one shared H100.", "rev-vdW-DF2 relaxation of a slab, 4 runs (84 to 97 atoms): 71 to 308 s each on 16 vCPUs (AMD EPYC, Intel Xeon).", "rev-vdW-DF2 single point on a slab, with a search for lower electronic states, 3 runs (84 to 97 atoms): 73 to 595 s each on 16 vCPUs (AMD EPYC, Intel Xeon).", "r²SCAN+rVV10 single point on a slab, with a search for lower electronic states, 2 runs (84 to 97 atoms): 220 to 583 s each on 16 vCPUs (AMD EPYC, Intel Xeon).", "optB88-vdW single point on a slab, with a search for lower electronic states, 2 runs (84 to 97 atoms): 70 to 98 s each on 16 vCPUs (AMD EPYC).", "RPBE single point on a slab, with a search for lower electronic states, 2 runs (84 to 97 atoms): 80 to 81 s each on 16 vCPUs (AMD EPYC).", "rev-vdW-DF2 force constants of an adsorbate by finite differences in the DFT code, 3 runs (97 atoms): 637 to 2,927 s each on 16 vCPUs (AMD EPYC, Intel Xeon)."]}